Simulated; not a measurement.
{"formula": "Ca2AlRuO6", "space_group": "P4/mmm", "property": "refractive index and optical absorption", "method": {"name": "r²SCAN by independent particles, moved to HSE06's gap, without excitons, local fields, phonons or spin–orbit coupling", "program": "dft", "known_error": "We have no test on magnets, and in our tests on 54 other crystals with direct gaps over 1.2 eV, it missed the refractive index measured below the gap by 3% on average."}, "notes": ["The onsets share the error of HSE06's gap. In our one test on a magnet of a 4d or 5d metal HSE06's gap was about 2 eV wider than the measured one, and in 44 magnetic insulators of 3d metals it missed by 0.7 eV on average.", "The remaining notes are on the crystal's structure and ground state.", "r²SCAN can choose the wrong magnetic order, or give one to a crystal that really has none."], "caution": "Some of these results are doubtful; see the notes after them.", "values": {"refractive_index_at_long_wavelengths": 2.51, "electronic_permittivity": 6.3, "refractive_index_at_589_nm": 2.98, "refractive_index_at_589_nm_by_polarisation": {"across c": 2.93, "along c": 3.06}, "birefringence_at_long_wavelengths": 0.007, "birefringence_at_589_nm": 0.124, "abbe_number": null, "onset_of_direct_absorption_at_1_per_μm_eV": 2.47, "onset_above_band_gap_eV": 0.17, "onset_of_direct_absorption_at_10_per_μm_eV": 2.5, "direct_absorption_at_589_nm_per_μm": 0, "efficiency_of_an_ideal_solar_cell_0.5_μm_thick_by_direct_absorption_percent": 12.8}, "structure": {"cell": {"a": 5.359, "c": 3.788}, "sites": [["Ca", "2e", 0, 0.5, 0.5], ["Al", "1a", 0, 0, 0], ["Ru", "1c", 0.5, 0.5, 0], ["O", "1b", 0, 0, 0.5], ["O", "1d", 0.5, 0.5, 0.5], ["O", "4j", 0.2479, 0.2479, 0]], "relaxed_in": "r²SCAN", "starting_structure": "a calculated one from the Alexandria database"}, "ground_state": {"method": "r²SCAN", "program": "dft", "energy_above_hull_meV_per_atom": 60, "magnetic_order": "antiferromagnetic"}, "notes_on_the_results": {"notes": ["Every transition is moved up by 1.16 eV, which makes the least direct gap 2.30 eV, as in HSE06. That is also its band gap.", "The transition across r²SCAN's least direct gap is forbidden or nearly so: its Kane energy 2|p|²/m is under 0.01 eV. No transition at that point up to 3.0 eV higher has a mean Kane energy of 1 eV.", "Some polarisation reaches 1 per μm at 2.46 eV, and at 2.59 eV all of them do, a spread of 0.13 eV. By axis, it is first reached at 2.59 eV across c and 2.46 eV along c.", "Up to 9 eV, the mean ε₂, smoothed by 0.1 eV, has peaks of 13 at 2.9 eV and 4.3 at 4.3 eV.", "The mean index rises by 1.0451 from 656 to 486 nm, for an Abbe number of 1.9, which doesn't count, since the crystal absorbs at or near those wavelengths.", "Sunlight (AM1.5G) offers 9.0 mA/cm² above the band gap of 2.30 eV, of which a film 500 nm thick on a mirror, with no reflection at its front, absorbs 7.0. With only the radiative loss of a perfect absorber with that gap, a film's efficiency would be 12.8%. That is as uncertain as the absorption near the edge.", "The shift exceeds the gap that it corrects, so the strength of the absorption near the edge is uncertain. Where that absorption is strong, the index is uncertain too, even at long wavelengths. In a magnet one shift for all transitions is crude, and those within an ion's own shell, which colour many such crystals, are missing.", "The remaining notes are on the crystal's structure and ground state.", "Without a U, the gap in r²SCAN of a compound with moments on an open d shell can be several times too narrow.", "The ground state leaves out spin–orbit coupling, which is strong on Ru, and can change or remove the moments, and with them the order and any gap."]}, "run_times": {"this_property": ["HSE06 single point (20 atoms, 32 k-points, spin-polarised): 16 s on 16 vCPUs (AMD EPYC).", "r²SCAN single point with independent-particle optics (20 atoms, 192 k-points, 48-point k-mesh for the optics, 157 bands, k·p interpolation between the k-points, spin-polarised): 84 s on 16 vCPUs (Intel Xeon).", "r²SCAN single point with independent-particle optics (20 atoms, 192 k-points, 1 k-point for the optics, 55 empty bands, spin-polarised): 14 s on 16 vCPUs (AMD EPYC).", "Together these used 30 vCPU-minutes."]}}